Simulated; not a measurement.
{"property": "binding of a point defect to a dislocation", "host": "BAs", "host_structure": "zinc-blende", "dislocation": "30° Shockley partial", "burgers_vector": "1/6⟨112⟩, 1.95 Å long", "line": "⟨110⟩", "glide_plane": "{111}", "core": "B core", "form": "glide set, with its core atoms paired along the line", "defect": "B in place of As", "series": ["Substitutes for As, and its vacancy, at the 30° Shockley partial (B core) in BAs, by defect", "B in place of As at the dislocations of BAs, by dislocation"], "definition": "The defect's energy in the perfect crystal less that at its best place found at the core, each over the same cell without it, so that a positive value means attraction. The defect is defined by the atoms added and removed, and may take any shape. The main value has the Fermi level at the middle of each method's own gap, and on each side the charge that HSE06 makes stable there, among those found. The cores' own bands keep their filling.", "cell": "A periodic cell of 576 atoms, 13.5 Å long along the line, has two straight dislocations of opposite sign, joined by a ribbon of intrinsic stacking fault. Each lies 16 Å from the nearest other, and the cell was strained to cancel its mean stress, except along the line. The two cores are chemically unlike, and can carry opposite charges, which shifts each one's electrostatic potential. One dislocation takes the defect.", "method": "Plane-wave PAW DFT in our DFT code, at 0 K, with no vibrations or spin–orbit coupling. Every run has a cutoff of 330 eV (the middle of its fade, and below the program's default for many elements), with our DFT code's larger frozen core for As, and Gaussian smearing of 0.01 eV. r²SCAN relaxed the structures, at its own lattice. The values in HSE06 and a dielectric-dependent r²SCAN hybrid (10.7% exact exchange, which is 1/ε∞ in r²SCAN) are single points on those. Each supercell's energy follows our DFT code's search for lower electronic states, magnetic ones included. The reference is a perfect supercell of 576 atoms with the same length along the line. Forces are under 0.02 eV/Å, at the k-point (¼, ¼, ¼). Charged cells have Kumagai and Oba's correction, with r²SCAN's static permittivity (a mean of 9.4), and the two cells are aligned by the potential at the atoms farthest from the cores. A charge counts only where our own test finds its carriers bound to the defect, and not spread through the cell or along a core. A carrier that only a hybrid's own relaxation would trap is missed.", "search": "At the core the learned potential PET-MAD made 68 relaxations, from unlike sites and from random leaps. At each charge of the main search another learned potential relaxed 48 starts. DFT relaxed 24 structures: the lowest of those and some sites picked for their strain or bonding, and at other charges its own lowest and some with a bond opened. The perfect crystal was searched likewise, with 10 in DFT.", "known_errors": "This kind of calculation missed its small check against measurements. In Si, r²SCAN binds neutral O 44% and neutral B 90% more strongly than measured, and neutral Au 53% more weakly, though measurements average over sites. A weaker check of sites, mostly against images of nitride alloys, passed with 9 of 10: in eight cases in GaN, AlN and diamond (four from one experiment) r²SCAN puts the solute on the observed side of the core, as its size alone would, and in GaN it picks the dislocation that gathers more Al, but not the one that gathers more Mg. Binding energies in other hosts, and the charge levels, are unchecked. In 15 repeats, a cell with 1.8 times the atoms changed r²SCAN's binding by 0.025 eV (3%) on average, and by up to 0.08 eV (20%) for a charged dopant in GaAs. In 5, a longer line changed it by 0.016 eV (1%) on average. In 29 random cases, two searches from different seeds, one twice as wide and neither with exchanges of atoms, gave main values within 0.05 eV in 25. For a vacancy and an interstitial in SiC they differed by 0.6 and 0.7 eV (19 and 66%). In 6 cases the energy at some charge differed by over 0.1 eV, so the other charges and the levels are less sure. On 67 bindings in 14 semiconductors, r²SCAN in VASP differed by 0.024 eV (2%) on average, and at most by 0.18 eV (43%), for Cu in InP. That leaves out five in which VASP ended in another spin state, and those in which it gave no value. In 58 tests of r²SCAN, PBEsol and RPBE on small cells, these settings gave forces within 0.5% of those at 600 eV with the default cores.", "doubts": ["A charged defect's binding here includes the electrostatic potential of a charged line, which depends on the distance to the other core, and in a real crystal on its screening.", "Some of these results are doubtful; see the notes after them."], "charge": {"at_the_core": -2, "in_the_perfect_crystal": -2}, "binding_energy_eV": {"r²SCAN": -0.05, "HSE06": -0.07, "dielectric-dependent r²SCAN hybrid": -0.07}, "agreement": "All find repulsion. They span 0.02 eV, or 32% of their mean size.", "by_charge": {"+2": {"r²SCAN at the core": "leaves holes in a band", "r²SCAN in the perfect crystal": "leaves holes in a band"}, "0": {"r²SCAN at the core": "3 B at 1.72–1.81 Å, 0.0 μB", "r²SCAN in the perfect crystal": "4 B at 1.78–1.96 Å, 0.0 μB", "binding_eV": {"r²SCAN": 0.46, "HSE06": 0.95}}, "−1": {"r²SCAN at the core": "4 B at 1.73–1.85 Å, 1.0 μB", "r²SCAN in the perfect crystal": "4 B at 1.79–1.91 Å, 1.0 μB", "binding_eV": {"r²SCAN": 0.17, "HSE06": 0.19}}, "−2": {"r²SCAN at the core": "4 B at 1.75–1.81 Å, 0.0 μB", "r²SCAN in the perfect crystal": "4 B at 1.81 Å, 0.0 μB", "binding_eV": {"r²SCAN": -0.05, "HSE06": -0.07}}}, "charge_levels": {"about": "Transitions between the charges that count, in eV above the perfect crystal's valence edge, so with no shallow, hydrogen-like ones. HSE06 has only the charges that r²SCAN makes stable, or nearly so, in or near its gap, at the core or in the crystal. The core's are given only within the window in which the clean core stays neutral, as judged by the clean array's bands and by opening a bond to trap two carriers.", "r²SCAN": {"crystal's_gap": 1.4, "in_the_perfect_crystal": {"0/−1": 0.14, "−1/−2": 0.35}, "window": [0.11, 0.7], "at_the_core": {"0/−1": 0.43, "−1/−2": 0.57}, "binding_eV_with_the_Fermi_level_at_the_window's_ends": [0.46, -0.05]}, "HSE06": {"crystal's_gap": 1.84, "in_the_perfect_crystal": {"0/−1": 0.17, "−1/−2": 0.46}, "window": [0.12, 1.16], "at_the_core": {"0/−2": 0.83}, "binding_eV_with_the_Fermi_level_at_the_window's_ends": [0.95, -0.07]}}, "by_place": {"about": "r²SCAN's binding at each unlike place that it relaxed, with the charge 0 there and in the perfect crystal.", "columns": ["x from the core's middle (Å)", "y", "the clean site's volume (% over the crystal's)", "nearest atoms", "binding (eV)"], "rows": [[-2.0, -0.6, 12.3, "3 B at 1.72–1.81 Å", 0.46], [1.7, -0.6, 1.3, "4 B at 1.67–2.44 Å", 0.4], [-0.9, 5.2, -3.6, "4 B at 1.71–1.88 Å", 0.3], [2.2, -0.5, 12.7, "3 B at 1.72–1.81 Å", 0.27], [-4.6, -0.4, -1.5, "4 B at 1.77–1.89 Å", 0.19], [-0.7, 5.1, -3.6, "4 B at 1.72–2.60 Å", 0.14], [6.9, 7.9, 0.0, "4 B at 1.80–1.86 Å", 0.13, "between the dislocations"], [-2.9, 2.3, -0.8, "4 B at 1.76–2.05 Å", 0.08], [-1.9, -0.5, 0.2, "4 B at 1.74–2.17 Å", -0.14]]}, "structures_in_r²SCAN": {"about": "Of the main states. Atoms are given in Å from the guest, with z along the line, and at the core y normal to {111}. The crystal's nearest neighbours are 2.07 Å apart. A Löwdin charge depends on its basis, and suits only a comparison of the two places.", "clean_core": {"period_ang": 6.77, "in_6.77_ang_of_line": {"rings_of_3_4_5_or_7_atoms": {"5": 3}, "atoms_without_their_four_usual_neighbours": {"B bonded to 3 As and 1 B": 2}}, "shortest_and_longest_bonds_ang": {"B–As": [2.0, 2.19], "B–B": [1.82, 1.82]}, "least_and_greatest_bond_angle_deg": [87, 130]}, "at_the_core": {"ang_from_the_core's_middle": 5.3, "side": "the extra half-plane's (compressed)", "clean_site's_Voronoi_volume_percent_over_the_crystal's": -3.6, "clean_site's_neighbours": {"B": 4}, "electron's_potential_energy_at_the_clean_site_over_the_far_atoms'_eV": 0.26, "nearest_atoms": "4 B at 1.75–1.81 Å", "ang_off_its_site": 0.0, "host_atoms_that_moved_over_0.3_bonds": 0, "Lowdin_charge_e": -0.36, "moment_added_to_the_cell_muB": 0.0, "charge_correction_eV": 0.35, "atoms": ["B 0.00 0.00 0.00", "B 0.02 -1.75 0.01", "B -0.83 0.54 -1.47", "B 1.72 0.55 -0.08", "B -0.83 0.54 1.52", "As -2.82 -0.09 -1.56", "As -0.95 2.61 -1.65", "As -0.95 2.61 1.70", "As 1.93 2.61 -0.08", "As 2.88 -0.05 1.53", "As 0.98 -2.72 1.55", "As 0.96 -2.71 -1.60", "As 0.03 -0.09 3.32", "As 0.03 -0.09 -3.33", "As -1.83 -2.78 0.15", "As -2.82 -0.09 1.78", "As 2.88 -0.05 -1.76"]}, "in_the_perfect_crystal": {"nearest_atoms": "4 B at 1.81 Å", "ang_off_its_site": 0.0, "host_atoms_that_moved_over_0.3_bonds": 0, "Lowdin_charge_e": -0.34, "moment_added_to_the_cell_muB": 0.0, "charge_correction_eV": 0.36, "atoms": ["B 0.00 0.00 0.00", "B 0.00 -1.81 0.00", "B 1.71 0.60 0.00", "B -0.85 0.60 -1.48", "B -0.85 0.60 1.48", "As 0.95 -2.71 -1.65", "As 2.87 0.01 -1.65", "As 1.92 2.70 0.00", "As -1.91 -2.71 0.00", "As 2.87 0.01 1.65", "As 0.95 -2.71 1.65", "As -2.87 0.01 -1.67", "As -0.96 2.70 -1.67", "As -2.87 0.01 1.67", "As -0.96 2.70 1.67", "As -0.01 0.01 -3.32", "As -0.01 0.01 3.32"]}}, "notes_on_the_results": {"doubts": ["The defect is hardly bound or is repelled, so the value is only that of the best place tried, 5 Å from the core's middle, and would tend to zero farther out.", "In r²SCAN the clean cell would itself take up charge at that Fermi level, so the neutral line isn't the true reference there."]}, "run_times": ["r²SCAN relaxation of the host alone in the dipole's cell, with a search for lower electronic states, in our DFT code (576 atoms): 33 s on one H100.", "a search of a defect's sites and shapes, with the learned potential PET-MAD, 2 runs (576 atoms): 296 to 360 s each on 16 vCPUs (AMD EPYC 9755).", "r²SCAN relaxation of the defect in the dipole's cell, with a search for lower electronic states, in our DFT code, 24 runs (576 atoms): 21 to 55 s each on one H100.", "relaxations with a learned potential, and not DFT, 8 runs (576 atoms): 4 to 14 s each on one shared H100.", "HSE06 single point of the defect in the dipole's cell, with a search for lower electronic states, in our DFT code, 4 runs (576 atoms): 35 to 45 s each on one H100.", "HSE06 single point of the host alone in the dipole's cell, with a search for lower electronic states, in our DFT code (576 atoms): 39 s on one H100.", "r²SCAN relaxation of carriers that the clean core traps, in the dipole's cell, with a search for lower electronic states, in our DFT code, 2 runs (576 atoms): 32 to 42 s each on one H100.", "dielectric-dependent r²SCAN hybrid single point of the defect in the dipole's cell, with a search for lower electronic states, in our DFT code (576 atoms): 50 s on one H100.", "dielectric-dependent r²SCAN hybrid single point of the host alone in the dipole's cell, with a search for lower electronic states, in our DFT code (576 atoms): 48 s on one H100.", "r²SCAN relaxation of the host alone in the perfect supercell, with a search for lower electronic states, in our DFT code (576 atoms): 20 s on one H100.", "r²SCAN relaxation of the defect in the perfect supercell, with a search for lower electronic states, in our DFT code, 10 runs (576 atoms): 21 to 43 s each on one H100.", "HSE06 single point of the defect in the perfect supercell, with a search for lower electronic states, in our DFT code, 3 runs (576 atoms): 41 to 52 s each on one H100.", "HSE06 single point of the host alone in the perfect supercell, with a search for lower electronic states, in our DFT code (576 atoms): 38 s on one H100.", "dielectric-dependent r²SCAN hybrid single point of the defect in the perfect supercell, with a search for lower electronic states, in our DFT code (576 atoms): 48 s on one H100.", "dielectric-dependent r²SCAN hybrid single point of the host alone in the perfect supercell, with a search for lower electronic states, in our DFT code (576 atoms): 47 s on one H100."]}